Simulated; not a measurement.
{"formula": "La6FeSn2", "space_group": "Fm-3m", "property": "relaxed structure and formation energy", "method": {"name": "r²SCAN", "program": "dft", "known_error": "On alloys and other crystals with few anions or none in our tests, it missed measured formation enthalpies by 0.05 eV per atom and volumes by 1.5% on average. Its competing phases and elements may have used any of our builds. Put on one zero, their energies agreed within 0.13 meV per atom in nine of ten, but about one magnetic run in fifty ended in another state."}, "notes": ["A learned potential took the relaxation's first steps, and DFT finished it. No distortion of lower symmetry was looked for, except any that an order of spins or orbitals brings, so the crystal may be unstable against one.", "The values with spin–orbit coupling rest on a further run, with no atom moved. All the others leave it out.", "The hull is built from a list of measured and predicted phases of these elements, in the same method. Most of those were relaxed by a learned potential and then loosely by DFT, which in a few left the potential's cell as it was.", "In our tests the cohesive energies of 22 transition metals missed by 0.4 eV per atom on average, and a compound carries its elements' errors in proportion.", "The states at the Fermi level are averaged over about 0.1 eV.", "The formation energy is relative to double hcp La, ferromagnetic bcc Fe and grey Sn.", "Our list of phases has no other structure of this formula, so none was compared.", "r²SCAN puts the magnetic metals Cr, Fe and Co too low in energy beside many of their compounds, so one that has been made can seem unstable, most of all where that element is among its competing phases. In our tests, the formation energies of CoSb, Co₂P, Zr₂Co, HfCo₂, FeGe, FeSi and Cr₃Si lay about 0.1 to 0.2 eV per atom above measured ones, but those of Pt's alloys with Cr or Fe (CrPt₃, FePt, FePt₃ and Fe₃Pt) lay about as far below. r²SCAN puts grey tin, the reference for Sn, about 0.1 eV per atom too far below white tin, the metal (against the real difference in Mehl et al., arXiv:2010.07168). So a metal's formation energy can be about 0.1 eV too high for each Sn atom, as our fit to measured intermetallics also finds, with a wide scatter. That changes its energy above the hull only where elemental Sn is a competing phase."], "structure": {"cell": {"a": 10.358}, "sites": [["La", "24e", 0.2511, 0, 0], ["Fe", "4a", 0, 0, 0], ["Sn", "8c", 0.25, 0.25, 0.25]], "relaxed_in": "r²SCAN", "before_relaxation": {"source": "a calculated one from the Alexandria database", "space_group": "Fm-3m", "cell": {"a": 10.359}, "sites": [["La", "24e", 0.2522, 0, 0], ["Fe", "4a", 0, 0, 0], ["Sn", "8c", 0.25, 0.25, 0.25]]}}, "values": {"formation_energy_eV_per_atom": -0.465, "energy_above_hull_meV_per_atom": 30, "cohesive_energy_eV_per_atom": 4.33, "band_gap_eV": 0.0, "states_at_fermi_level_per_eV_per_atom": 0.66, "unenhanced_sommerfeld_coefficient_mJ_per_K2_per_mol_of_atoms": 1.55, "density_g_per_cm3": 6.73, "volume_Å3_per_atom": 30.87, "magnetic_order": "none", "formation_energy_with_spin_orbit_eV_per_atom": -0.464, "band_gap_with_spin_orbit_eV": 0.0, "states_at_fermi_level_with_spin_orbit_per_eV_per_atom": 0.66, "dimensions_of_bonding": 3, "is_polar": false, "nearest_neighbours_Å": {"La–Fe": 2.6, "La–Sn": 3.66}, "neighbours": {"La": "1 Fe at 2.60 Å, 8 La (4 at 3.65 and 4 at 3.68 Å) and 4 Sn at 3.66 Å", "Fe": "6 La at 2.60 Å [octahedron]", "Sn": "12 La at 3.66 Å [cuboctahedron]"}, "lowest_mixture_of_other_formulas": [{"formula": "La3Sn", "space_group": "Pm-3m", "share_of_atoms": 0.889, "formation_energy_eV_per_atom": -0.556, "structure_is_from": "the Materials Project"}, {"formula": "Fe", "share_of_atoms": 0.111}], "energy_above_that_mixture_meV_per_atom": 30}, "notes_on_the_results": {"notes": ["The relaxed crystal is itself among the listed phases, one from Alexandria.", "No lower state came from starting with parallel or opposed spins. The first, coarse run had moments, which died in the relaxation."]}, "run_times": {"relaxation_and_ground_state": ["The learned potential PET-OMat, first guess at the structure, which DFT may not use (9 atoms): 9 s on 4 vCPUs (AMD EPYC).", "r²SCAN single point, 15 runs (9 atoms): from 12 s (6×6×6 k-mesh, light settings) to 70 s (6×6×6 k-mesh, spin-polarised, light settings) on 4 vCPUs (AMD EPYC), summing to 7.7 min.", "r²SCAN single point, 9 runs (18 atoms, 108 k-points, spin-polarised, light settings): 13 to 27 s each on 16 vCPUs (AMD EPYC), summing to 2.8 min.", "r²SCAN relaxation, 4 runs (9 atoms, 5×5×5 k-mesh, spin-polarised): from 11 s (4 steps) to 19 s (7 steps) on 16 vCPUs (AMD EPYC), summing to 61 s.", "r²SCAN single point with band energies (9 atoms, 6×6×6 k-mesh, bands at 47 k-points): 31 s on 4 vCPUs (AMD EPYC).", "r²SCAN single point with density of states (9 atoms, 4×4×4 k-mesh, 8×8×8 k-mesh for the density of states): 15 s on 4 vCPUs (AMD EPYC).", "r²SCAN+SOC single point with density of states (9 atoms, 4×4×4 k-mesh, 8×8×8 k-mesh for the density of states): 21 s on 16 vCPUs (AMD EPYC).", "Together these used 1.7 vCPU-hours."]}}